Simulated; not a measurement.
{"formula": "Ba3CaO4", "space_group": "Amm2", "property": "electric field gradients and quadrupole couplings", "method": {"name": "r²SCAN", "program": "dft", "known_error": "In our tests on 74 crystals, 83 quadrupole couplings of various elements lay typically 10% from the measured ones, and within 25% four times in five, though small ones can be far off."}, "notes": ["The gradients are for atoms at rest. Vzz is the tensor's principal value of largest size. A coupling is the size of eQVzz/h, for the isotope's tabulated quadrupole moment Q (Stone, IAEA, INDC(NDS)-0833, 2021). A site's number counts its element's sites in the structure's order.", "The remaining notes are on the crystal's structure and ground state.", "The gap in r²SCAN is typically 20 to 30% too narrow, by our tests."], "structure": {"cell": {"a": 5.317, "b": 7.775, "c": 7.768}, "sites": [["Ba", "2a", 0, 0, 0], ["Ba", "4e", 0.5, 0.2499, 0.246], ["Ca", "2a", 0, 0, 0.4725], ["O", "2b", 0.5, 0, 0.5049], ["O", "2b", 0.5, 0, 0.9955], ["O", "4d", 0, 0.2205, 0.2879]], "relaxed_in": "r²SCAN", "starting_structure": "a calculated one from the Open Quantum Materials Database"}, "values": {"sites": {"Ba1": {"Vzz_1e21_V_per_m2": -7.81, "asymmetry": 0.68, "isotope": "137Ba", "quadrupole_coupling_size_MHz": 44.6, "highest_NQR_line_MHz": 24.0}, "Ba2": {"Vzz_1e21_V_per_m2": 1.55, "asymmetry": 0.06, "isotope": "137Ba", "quadrupole_coupling_size_MHz": 8.84, "highest_NQR_line_MHz": 4.42}, "Ca": {"Vzz_1e21_V_per_m2": -2.2, "asymmetry": 0.31, "isotope": "43Ca", "quadrupole_coupling_size_MHz": 2.17, "highest_NQR_line_MHz": 0.46}, "O1": {"Vzz_1e21_V_per_m2": 4.14, "asymmetry": 0.08, "Vzz_axis": "along a (towards a neighbouring Ca)", "isotope": "17O", "quadrupole_coupling_size_MHz": 2.56, "highest_NQR_line_MHz": 0.767}, "O2": {"Vzz_1e21_V_per_m2": -1.17, "asymmetry": 0.14, "Vzz_axis": "along a (towards a neighbouring Ba)", "isotope": "17O", "quadrupole_coupling_size_MHz": 0.722, "highest_NQR_line_MHz": 0.216}, "O3": {"Vzz_1e21_V_per_m2": 2.08, "asymmetry": 0.7, "Vzz_axis": "towards a neighbouring Ca", "isotope": "17O", "quadrupole_coupling_size_MHz": 1.29, "highest_NQR_line_MHz": 0.359}}}, "ground_state": {"method": "r²SCAN", "program": "dft", "energy_above_hull_meV_per_atom": 103, "magnetic_order": "none"}, "notes_on_the_results": {"notes": ["By Löwdin's projections, O1's p orbital along the axis of Vzz holds 1.64 electrons, and the two across it 1.69 each on average; O2's p orbital along the axis of Vzz holds 1.68 electrons, and the two across it 1.66 each on average; O3's p orbital along the axis of Vzz holds 1.65 electrons, and the two across it 1.67 each on average. These counts move charge from anions to cations, so they compare only between sites with like neighbours, and to about 0.03 electron. In our tests an imbalance of under 0.2 electron followed the gradient poorly."]}, "run_times": {"this_property": ["r²SCAN single point with electric field gradients (8 atoms, 250 k-points): 12 s on 4 vCPUs (AMD EPYC).", "r²SCAN single point (8 atoms, 250 k-points): 13 s on 4 vCPUs (AMD EPYC).", "Together these used 1.7 vCPU-minutes."]}}